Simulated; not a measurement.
{"formula": "V2C", "space_group": "Pbcn", "property": "sound speeds, the Debye temperature, and rough estimates of the thermal conductivity", "method": {"name": "Christoffel's equation for sound, starting from the crystal as relaxed in revPBE", "program": "dft", "run_in": "revPBE", "by_quantity": ["Debye temperature, longitudinal speed of sound, transverse speed of sound: revPBE, from the elastic constants"], "in_general": "The elastic constants, from strained cells in the ground state's own method, give the speeds and the Debye temperature. Cahill's model gives the conductivity of a glass, and Slack's formula a rough one for the crystal, with no scattering calculated and the anharmonicity guessed from Poisson's ratio. In our test on 51 measured crystals, with r²SCAN's elastic constants, Slack's was typically off by a factor of 2.6, either way. The ground state's own program gives the stresses. Our own scripts fit the elastic constants to them, and apply the published formulas."}, "structure": {"cell": {"a": 4.568, "b": 5.756, "c": 5.051}, "sites": [["V", "8d", 0.2462, 0.1179, 0.0766], ["C", "4c", 0, 0.3727, 0.25]], "relaxed_in": "revPBE", "starting_structure": "a measured one from the Crystallography Open Database"}, "values": {"longitudinal_sound_speed_of_a_polycrystal_in_km/s": 8.29, "shear_sound_speed_of_a_polycrystal_in_km/s": 4.54, "Debye_mean_of_the_sound_speeds_in_km/s": 5.05, "highest_sound_speed_in_any_direction_in_km/s": 8.49, "lowest_sound_speed_in_any_direction_in_km/s": 4.15, "acoustic_impedance_of_a_polycrystal_in_MRayl": 47.2, "Debye_temperature_from_the_elastic_constants_in_K": 675, "least_lattice_thermal_conductivity_at_300_K_by_Cahill's_model_in_W/(m_K)": 1.44, "lattice_thermal_conductivity_at_300_K_by_Slack's_formula_in_W/(m_K)": null}, "notes_on_the_results": {"notes": ["Sound, from the elastic constants by the DFT code's revPBE: in a polycrystal 8.29 km/s lengthwise and 4.54 in shear, from a bulk modulus of 235 GPa, a shear modulus of 117 GPa and a density of 5.70 g/cm³. Its acoustic impedance is 47.2 MRayl.", "The three waves' speeds in km/s are 8.30, 4.80 and 4.68 along a; 8.04, 4.80 and 4.35 along b; 8.43, 4.68 and 4.35 along c. Over all directions they range from 4.15 to 8.49.", "Debye temperature: 675 K, from a mean speed of 5.05 km/s, which is over the single crystal's directions and weights the slowest waves most.", "Cahill's model gives 1.44 W/(m K) at 300 K for the conductivity that its lattice would have as a glass, which is roughly the least that it could have.", "In revPBE it is a metal, whose electrons carry and scatter heat, so Slack's estimate is left out."]}, "run_times": {"this_calculation": ["revPBE relaxation in a fixed cell for the elastic constants, 6 runs (12 atoms, 2,520 k-points, 5 steps): 62 s to 3.4 min each on 16 vCPUs, summing to 11 min."]}}